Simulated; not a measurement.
{"formula": "TiSi2", "space_group": "Cmcm", "property": "dilute substitutional solute", "of": {"solute": "Zn"}, "method": {"name": "r²SCAN supercell, relaxed in a fixed cell and corrected for its strain", "program": "dft", "known_error": "In pure non-magnetic metals, plain r²SCAN missed 22 measured heats of solution by 0.13 eV on average and up to 0.5, 32 changes of volume by 0.6 Å³ and up to 3.8, with transition metals' the worst, and 18 bindings with a vacancy by 0.07 eV and up to 0.2, and all three heats at saturation were 0.3 to 0.7 eV too high; no compound was checked."}, "notes": ["One atom of Zn took the place of one of Si or Ti in a supercell of 54 atoms that repeats every 9.3 Å, and the atoms were relaxed in the fixed cell. Each of three unlike sites was calculated.", "No site between the atoms was calculated. Each relaxation kept its starting symmetry, so a lower form with less would have been missed. Zero-point motion and the entropy of vibrations are left out.", "An element's sites are numbered in the order in which the structure lists them."], "values": {"replaces": "Si", "site": ["Si", "4c", 0, 0.7503, 0.25], "heat_of_solution_from_its_element_eV": 0.01, "chemical_potential_of_the_replaced_atom_for_that_heat_from_its_element_eV": -0.05, "heat_of_solution_at_saturation_eV": 0.01, "change_of_volume_Å3_per_solute_atom": 0.7}, "structure": {"cell": {"a": 3.526, "b": 13.509, "c": 3.567}, "sites": [["Ti", "4c", 0, 0.1032, 0.25], ["Si", "4c", 0, 0.4417, 0.25], ["Si", "4c", 0, 0.7503, 0.25]], "relaxed_in": "r²SCAN", "starting_structure": "a calculated one from the Materials Project"}, "ground_state": {"method": "r²SCAN", "program": "dft", "energy_above_hull_meV_per_atom": 0, "magnetic_order": "none"}, "notes_on_the_results": {"notes": ["Its heat of solution on Si2 is 0.01 eV, counted from hcp Zn (space group P6_3/mmc). That is for the growth of the host that favours the solute most, with a chemical potential, counted from the element at 0 K, of −0.05 eV for Si, in equilibrium with solid TiSi from the Materials Project. It would be 0.05 eV on Si1 and 2.67 eV on Ti, in the growth that favours each. None of the compounds of Zn that were calculated would form first in that growth, so the heat at saturation is the same. With little or no cost even then, it may dissolve far beyond the dilute limit, or form a compound that isn't listed.", "Relaxing moves the nearest atoms: 4 Si by 0.01 Å inwards on average; 4 Ti by 0.06 Å outwards on average. By the cell's stress and the host's bulk modulus, each atom of Zn would swell the crystal by 0.7 Å³, or 5% of a mean atom's volume. No moment was put on the solute."]}, "run_times": {"this_property": ["Choice of a supercell: 3 s on 16 vCPUs (AMD EPYC).", "r²SCAN single point, 9 runs: from 13 s (6 atoms, 1,800 k-points) to 2.2 min (54 atoms, 200 k-points) on 16 vCPUs, summing to 8.8 min.", "r²SCAN relaxation in a fixed cell, 6 runs (54 atoms, 3×3×3 k-mesh): from 25 s (5 steps) to 38 s (6 steps) on 16 vCPUs (AMD EPYC), summing to 2.9 min.", "Together these used 3.1 vCPU-hours.", "Its runs, timed or not, include those on the perfect crystal, but not any shared ones behind its elements' energies and its competing phases."]}}